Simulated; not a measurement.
{"formula": "Ba2NpSe4", "space_group": "Pbam", "property": "Mössbauer parameters", "of": {"nucleus": "237Np"}, "method": {"name": "r²SCAN+rVV10", "program": "dft", "known_error": "In our tests its isomer shifts missed 6 measured ones by 6 mm/s on average, of a range of 92."}, "notes": ["The parameters are for atoms at rest. They are calculated with harder PAW data than usual. Velocities are for the γ ray of 59.54 keV. The coupling is eQVzz, for the ground level's tabulated quadrupole moment Q of +3886 mb (Stone, IAEA, INDC(NDS)-0833, 2021).", "The isomer shift is against NpAl₂, from the density at the nucleus by a straight line that is fitted to the measured shifts of 6 sites. So few sites, of which only one is in a metal, make the known error itself unsure. The one of Np(VI) was missed by 16 mm/s when it was left out of the fit. We haven't compared this nucleus's calculated couplings with measured ones.", "Spin–orbit coupling is left out, which can move the gradients at and beside Np. In our tests it moved some heavy elements' by next to nothing, and Bi's in Bi₂Se₃ by over half.", "The gradients are those of the magnetic state, whose order, uneven filling of the orbitals or slight distortion can give a site a gradient or an asymmetry that the structure's symmetry forbids.", "The remaining notes are on the crystal's structure and ground state.", "A partly filled 5f shell has several states in r²SCAN, and a calculation can end in one that is up to 0.1 eV per atom above the lowest, with another gap and another ranking of the magnetic orders.", "The ground state's moments on neptunium are the spins alone, without the orbital moments that spin–orbit coupling brings. The real moments on neptunium, and their order, may be quite different, or they may vanish.", "r²SCAN puts the filled 5f levels of neptunium too high and the empty ones too low, so the real gap may be much wider than r²SCAN's.", "r²SCAN+rVV10 can choose the wrong magnetic order, or give one to a crystal that really has none."], "caution": "The crystal's structure or ground state is in some doubt; see the notes after the results.", "values": {"sites": {"Np": {"isomer_shift_mm_per_s": 0, "quadrupole_coupling_mm_per_s": null}}}, "structure": {"cell": {"a": 8.039, "b": 12.78, "c": 4.469}, "sites": [["Ba", "4g", 0.083, 0.3199, 0], ["Np", "2b", 0, 0, 0.5], ["Se", "4g", 0.2176, 0.0524, 0], ["Se", "4h", 0.1316, 0.8003, 0.5]], "relaxed_in": "r²SCAN+rVV10", "starting_structure": "a calculated one from the Alexandria database"}, "ground_state": {"method": "r²SCAN+rVV10", "program": "dft", "energy_above_hull_meV_per_atom": 8, "magnetic_order": "ferromagnetic", "kind_of_order_is_decided_in_this_method": false}, "notes_on_the_results": {"notes": ["At Np the calculation gives a quadrupole coupling eQVzz of −35.98 mm/s, from Vzz = −18.4 at 12° to its shortest bond (to Se) and η = 0.32, with Vzz in 10²¹ V/m².", "No quadrupole coupling is given as a value, since the f shell may be partly filled, and this calculation can't be relied on for which of its orbitals are filled.", "No hyperfine field is given, since at Np it usually comes mostly from the 5f electrons' orbital moment, which needs spin–orbit coupling.", "The remaining notes are on the crystal's structure and ground state.", "The magnetic order is undecided, since the states that were compared may fill their orbitals differently."]}, "run_times": {"this_property": ["r²SCAN+rVV10 single point with electric field gradients (14 atoms, 108 k-points, spin-polarised, 800 eV cutoff): 5.6 min on 16 vCPUs (Intel Xeon)."]}}